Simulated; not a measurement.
{"formula": "K3Er3ZrSe8", "space_group": "R-3m", "property": "band gap", "method": {"name": "HSE06, without phonons or spin–orbit coupling", "program": "our DFT code", "known_error": "In our tests on six semiconductors with 4f electrons in the core, HSE06's gap was narrower than the measured one, mostly an edge of absorption, by 0.35 eV on average and by up to 0.6."}, "notes": ["Real 4f levels can lie within the gap, and absorb light below it.", "The remaining notes are on the crystal's structure and ground state.", "Er is calculated as trivalent, with its 4f electrons held in the core, so their moment and levels are left out. Its PAW file is pslibrary's, regenerated with an added f projector that was set by agreement with VASP."], "values": {"band_gap_eV": 2.16, "gap_type": "direct", "valence_top_at": "Γ", "conduction_bottom_at": "Γ", "least_direct_gap_eV": 2.16}, "structure": {"cell": {"a": 8.092, "c": 23.028}, "sites": [["K", "9d", 0.5, 0, 0.5], ["Er", "9e", 0.5, 0, 0], ["Zr", "3a", 0, 0, 0], ["Se", "6c", 0, 0, 0.2648], ["Se", "18h", 0.1611, 0.8389, 0.0667]], "relaxed_in": "r²SCAN+rVV10", "starting_structure": "a calculated one from the Alexandria database"}, "ground_state": {"method": "r²SCAN+rVV10", "program": "our DFT code", "energy_above_hull_meV_per_atom": 6, "band_gap_eV": 1.69, "magnetic_order_without_4f_moments": "none"}, "run_times": {"this_property": ["Our DFT code, HSE06 single point with band energies (15 atoms, 25 k-points, bands at 3 k-points): 3.0 min on 16 vCPUs (Intel Xeon)."]}}